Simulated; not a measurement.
{"formula": "Ca6Co5O15", "space_group": "C2", "property": "relaxed structure and formation energy", "method": {"name": "r²SCAN+U (U = 2.3 eV on Co)", "program": "dft", "known_error": "On oxides and halides with a U in our tests, it missed measured formation enthalpies by 0.03 eV per atom and volumes by 1% on average. Its competing phases and elements may have used any of our builds. Put on one zero, their energies agreed within 0.13 meV per atom in nine of ten, but about one magnetic run in fifty ended in another state."}, "notes": ["A learned potential took the relaxation's first steps, and DFT finished it. No distortion of lower symmetry was looked for, except any that an order of spins or orbitals brings, so the crystal may be unstable against one.", "The hull is built from a list of measured and predicted phases of these elements, in the same method. Most of those were relaxed by a learned potential and then loosely by DFT, which in a few left the potential's cell as it was.", "The energies of the metals with a U, and of O₂, F₂ and Cl₂, each have a shift that is fitted to measured formation enthalpies.", "A label such as Ca1 counts that element's sites, in the structure's order.", "The formation energy is relative to fcc Ca, Co's fitted energy and O₂'s fitted energy.", "In our tests on oxides, the gap in r²SCAN with a U missed measured ones by 0.5 eV on average, and was about as often too wide as too narrow.", "r²SCAN+U can choose the wrong magnetic order, or give one to a crystal that really has none.", "With a U, an order of the d orbitals can distort a crystal far more than it really does."], "caution": "Some of these results are doubtful; see the notes after them.", "structure": {"cell": {"a": 9.75, "b": 9.067, "c": 6.657, "beta": 95.07}, "sites": [["Ca", "2a", 0, 0, 0], ["Ca", "2b", 0, 0.8336, 0.5], ["Ca", "4c", 0.1503, 0.2978, 0.809], ["Ca", "4c", 0.1806, 0.4646, 0.3554], ["Co", "2a", 0, 0.6395, 0], ["Co", "4c", 0.0994, 0.1443, 0.4], ["Co", "4c", 0.202, 0.6432, 0.8017], ["O", "2b", 0, 0.3052, 0.5], ["O", "4c", 0.0388, 0.5289, 0.7813], ["O", "4c", 0.0737, 0.7903, 0.8432], ["O", "4c", 0.08, 0.0628, 0.6605], ["O", "4c", 0.1224, 0.2378, 0.1479], ["O", "4c", 0.1917, 0.6127, 0.0712], ["O", "4c", 0.194, 0.9846, 0.2818], ["O", "4c", 0.2156, 0.7125, 0.5341]], "relaxed_in": "r²SCAN+U (U = 2.3 eV on Co)", "before_relaxation": {"source": "a guess, made by putting other elements into another crystal's structure, and relaxing or resizing it with learned potentials", "space_group": "R32", "cell": {"a": 9.111, "c": 12.047}, "sites": [["Ca", "9d", 0.3574, 0, 0], ["Ca", "9e", 0.6854, 0, 0.5], ["Co", "3a", 0, 0, 0], ["Co", "6c", 0, 0, 0.2064], ["Co", "6c", 0, 0, 0.3987], ["O", "9e", 0.1586, 0, 0.5], ["O", "18f", 0.0185, 0.846, 0.6958], ["O", "18f", 0.044, 0.1711, 0.1042]]}}, "values": {"formation_energy_eV_per_atom": -2.127, "energy_above_hull_meV_per_atom": 35, "band_gap_eV": 1.39, "gap_is_direct": false, "least_direct_gap_eV": 1.46, "density_g_per_cm3": 4.39, "volume_Å3_per_atom": 11.27, "magnetic_order": "ferrimagnetic", "kind_of_order_is_decided_in_this_method": false, "net_moment_μB_per_formula_unit": 1.0, "dimensions_of_bonding": 3, "is_polar": true, "nearest_neighbours_Å": {"Co–O": 1.83, "Ca–O": 2.31}, "neighbours": {"Ca1 and Ca4": "8 O at 2.31 to 2.62 Å [2 more O at 3.25 to 3.31 Å]", "Ca2 and Ca3": "8 O (6 at 2.36 to 2.43 and 2 at 2.75 to 2.84 Å) [2 more O at 3.34 to 3.39 Å]", "Co1 and Co3": "6 O at 1.83 to 1.92 Å", "Co2": "6 O (1 at 1.90, 3 at 1.91 and 2 at 1.92 Å) [CoO₆ octahedron, angles 82 to 100°]", "O1, O4 and O5": "2 Co at 1.90 to 1.92 Å (80° apart) and 4 Ca at 2.36 to 2.75 Å", "O2, O3 and O6": "2 Co at 1.83 to 1.90 Å (82 to 83° apart) and 2 Ca at 2.31 to 2.37 Å", "O7 and O8": "2 Co at 1.87 to 1.92 Å (80° apart) and 4 Ca at 2.36 to 2.84 Å"}, "shortest_distances_of_other_pairs_Å": {"Co–Co": 2.45, "Ca–Co": 3.03, "Ca–Ca": 3.37}, "lowest_mixture_of_other_formulas": [{"formula": "CaCo2O4", "space_group": "Pmmn", "share_of_atoms": 0.673, "formation_energy_eV_per_atom": -1.879, "structure_is_from": "the Materials Project"}, {"formula": "CaO2", "space_group": "C2/c", "share_of_atoms": 0.173, "formation_energy_eV_per_atom": -2.259, "structure_is_from": "OQMD"}, {"formula": "CaO", "space_group": "Fm-3m", "share_of_atoms": 0.154, "formation_energy_eV_per_atom": -3.293, "structure_is_from": "the Materials Project"}], "energy_above_that_mixture_meV_per_atom": 35}, "notes_on_the_results": {"notes": ["The crystal's relaxation began in space group R32 with 26 atoms in the primitive cell, and didn't keep that symmetry.", "Through their 8 O, Ca1 and Ca4 each share faces with 4 Ca and 2 Co, edges with 3 Co, and corners with 8 Ca and 4 Co. Through their 8 O, Ca2 and Ca3 each share faces with 4 Ca and 2 Co, edges with 2 Ca and 2 Co, and corners with 4 Ca and 6 Co. Through its 6 O, Co1 shares faces with 2 Co, edges with 3 Ca, and corners with 6 Ca. Through its 6 O, Co2 shares faces with 6 Ca and 2 Co, and corners with 6 Ca. Through its 6 O, Co3 shares faces with 2 Co, edges with 6 Ca, and corners with 6 Ca.", "Another structure of this formula, one built by analogy with a form of Sr₆Co₅O₁₅, in space group R32, is level with the crystal, and has nearly the same volume.", "The magnetic order is undecided, since the lowest states are too close to rank with confidence.", "Occupations of the d shells' natural orbitals, out of 1 for each spin, with U = 2.3 eV on Co: Co1, majority 1.00 × 2, 0.99, 0.55, 0.54 and minority 1.00, 0.99, 0.45, 0.39, 0.21; Co3, majority 1.00 × 2, 0.99, 0.55, 0.53 and minority 1.00, 0.99, 0.46, 0.38, 0.21; Co2, 0.99 × 3, 0.35 × 2 in both spins.", "The electrons with a U may settle in several states, and this is the lowest that a search found in this cell. The orbitals with a U have less symmetry than the starting structure, and the atoms were free to follow.", "The band gap is indirect, from a point near k = (0.35, 0.26, 0.36) to the zone-boundary point k = (1, 0, 0). Both edges of the gap belong to the minority spin. The least direct gap within one spin lies at a point near k = (0.64, 0, −0.31). Here k is in the reciprocal axes of the conventional cell."]}, "run_times": {"relaxation_and_ground_state": ["The learned potential PET-OMat, first guess at the structure, which DFT may not use (26 atoms): 8 s on 4 vCPUs (Intel Xeon).", "r²SCAN+U single point, 11 runs (26 atoms): from 14 s (32 k-points, light settings) to 74 s (32 k-points, spin-polarised) on 4 vCPUs (AMD EPYC), summing to 7.6 min.", "r²SCAN+U single point, 19 runs (spin-polarised): from 21 s (26 atoms, 32 k-points, light settings) to 92 s (26 atoms, 30 k-points) on 16 vCPUs, summing to 15 min.", "r²SCAN+U search for the lowest filling of the orbitals, 4 runs (26 atoms, spin-polarised, light settings): from 70 s (12 k-points) to 23 min (3×3×3 k-mesh) on 4 vCPUs (AMD EPYC), summing to 51 min.", "r²SCAN+U single point, with its SCF unconverged, 2 runs (26 atoms, 32 k-points, spin-polarised): 6.5 to 6.9 min each on 4 vCPUs (AMD EPYC).", "r²SCAN+U single point, 4 runs (26 atoms, spin-polarised): from 4.2 min (32 k-points) to 10 min (96 k-points, light settings) on 16 vCPUs, summing to 31 min.", "r²SCAN+U relaxation, 5 runs (26 atoms, spin-polarised): from 28 s (32 k-points, 6 steps) to 93 s (128 k-points, 5 steps) on 16 vCPUs (AMD EPYC), summing to 4.9 min.", "r²SCAN+U single point with band energies, 3 runs (26 atoms, 128 k-points, spin-polarised): from 47 s (bands at 15 k-points) to 79 s (bands at 60 k-points) on 16 vCPUs (AMD EPYC), summing to 3.2 min.", "Together these used 19 vCPU-hours."]}}